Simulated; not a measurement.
{"formula": "VRuSb", "space_group": "F-43m", "property": "dielectric response", "method": {"name": "r²SCAN perturbation theory, at 0 K", "program": "dft", "known_error": "In our tests against measurements, in r²SCAN, electronic permittivities over 5, in transition metals' compounds, were typically 16% too high (12 crystals), and static ones over 40 were from 6 to 130% too high, the largest worst (8, mostly measured at room temperature)."}, "notes": ["In our tests on crystals that have gaps under 1.5 eV and no Pb or Bi, the electronic permittivity was up to 40% off.", "The indices and the reflectance, at normal incidence, hold well below the gap and above the vibrations, and the polarisability is by Clausius and Mossotti's relation.", "The listed frequencies are harmonic, at Γ and transverse, with each degenerate set given once. Stability away from Γ wasn't calculated.", "The static permittivity is for a cell that keeps its shape, so it leaves out any part from a piezoelectric strain.", "The values leave out spin–orbit coupling."], "caution": "Some of these results are doubtful; see the notes after them.", "values": {"static_permittivity": 48.6, "electronic_permittivity": 26.7, "ionic_permittivity": 21.9, "refractive_index": 5.17, "principal_refractive_indices": [5.168, 5.168, 5.168], "birefringence": 0.0, "reflectance_below_the_gap": 0.457, "electronic_polarisability_Å3_per_formula_unit": 11.6, "static_permittivity_tensor": [[48.6, 0, 0], [0, 48.6, 0], [0, 0, 48.6]], "electronic_permittivity_tensor": [[26.7, 0, 0], [0, 26.7, 0], [0, 0, 26.7]], "born_charges_e": [{"site": "V", "mean": 5.19}, {"site": "Ru", "mean": -7.81}, {"site": "Sb", "mean": 2.62}], "infrared_active_frequencies_cm-1": [195, 239], "permittivity_that_each_adds": [8.99, 12.9], "other_optical_frequencies_cm-1": [], "highest_polar_longitudinal_frequency_cm-1": 305}, "structure": {"cell": {"a": 6.007}, "sites": [["V", "4a", 0, 0, 0], ["Ru", "4c", 0.25, 0.25, 0.25], ["Sb", "4b", 0.5, 0.5, 0.5]], "relaxed_in": "r²SCAN", "starting_structure": "a calculated one from the Materials Project"}, "ground_state": {"method": "r²SCAN", "program": "dft", "energy_above_hull_meV_per_atom": 14, "magnetic_order": "none"}, "notes_on_the_results": {"notes": ["The k-mesh may be coarse for the vibrations. It wasn't refined further, since a small error in their forces would change the static permittivity by under 4%.", "The least direct gap is only 1.25 eV in r²SCAN, whose gaps are usually too narrow, so the electronic permittivity and the figures that follow from it may be too large. In our tests r²SCAN's ε∞ was 7% above measurement in GaAs, but 29% in Cu₂O, whose band edge has d states.", "Of the 21.9 that the ions add to the mean permittivity, 12.9 comes from the vibration at 239 cm⁻¹ (kinetic energy 62% Ru and 34% Sb) and 8.99 from that at 195 cm⁻¹ (77% V and 22% Sb). The polar vibrations' mean frequency, weighted by what each adds and taken over inverse squares, is 217 cm⁻¹.", "The lowest optical vibration's kinetic energy is 77% V and 22% Sb, and the highest one's 62% Ru and 34% Sb.", "The remaining notes are on the crystal's structure and ground state.", "In r²SCAN, a gap as narrow as this crystal's is often half the real one, or less."]}, "run_times": {"this_property": ["r²SCAN DFPT Γ-point phonons, permittivity and Born charges with their ground state (3 atoms, 432 k-points, further k-points of its own for the field's response): 19 s on 4 vCPUs (AMD EPYC)."]}}